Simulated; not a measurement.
{"formula": "BaPa2O6", "space_group": "P-3m1", "property": "spin–orbit splittings at the band edges", "method": {"name": "r²SCAN with spin–orbit coupling", "program": "dft", "known_error": "In our tests on 11 semiconductors with no atom heavier than tellurium, r²SCAN's split-off energies were typically 5% under the measured ones (in Carrier and Wei, arXiv:cond-mat/0403409), while its gaps are usually too narrow, and its spin splittings have had only one test against measurement (Sakano et al., arXiv:1205.3005)."}, "notes": ["The bands, and so the gap, were made self-consistent with spin–orbit coupling, with no atom moved.", "The crystal has an inversion, which with time reversal keeps every level twofold, so no band's spins are split.", "Coordinates of k are in the reciprocal axes of the conventional cell.", "The remaining notes are on the crystal's structure and ground state.", "Few compounds of Pa have been made, so a missing competing phase is likelier than usual.", "Where empty 5f levels set the gap, that in r²SCAN can be far narrower than a hybrid functional's, and we haven't tested it against measurement.", "With spin–orbit coupling a gap in r²SCAN is usually too narrow, so it needn't be nearer the real one than the gap without."], "values": {"r²SCAN_gap_without_the_coupling_eV": 3.55, "r²SCAN_gap_with_the_coupling_eV": 3.3, "valence_top_at": "near k = (0, 0.28, 0.06)", "conduction_bottom_at": "H", "valence_spin_splitting_meV": 0, "valence_spin_splitting_coefficient_α_eV_Å": 0, "conduction_spin_splitting_meV": 0, "conduction_spin_splitting_coefficient_α_eV_Å": 0}, "structure": {"cell": {"a": 3.967, "c": 9.801}, "sites": [["Ba", "1a", 0, 0, 0], ["Pa", "2d", "1/3", "2/3", 0.3429], ["O", "2c", 0, 0, 0.2994], ["O", "2d", "1/3", "2/3", 0.1364], ["O", "2d", "1/3", "2/3", 0.5731]], "relaxed_in": "r²SCAN", "starting_structure": "a guess, made by putting other elements into another crystal's structure, and relaxing or resizing it with learned potentials"}, "ground_state": {"method": "r²SCAN", "program": "dft", "energy_above_hull_meV_per_atom": 0, "magnetic_order": "none"}, "notes_on_the_results": {"notes": ["Without the coupling, neither edge is a threefold level that lies clear of the other bands, so no split-off energy is given."]}, "run_times": {"this_property": ["r²SCAN+SOC single point with band energies (9 atoms, 72 k-points, with a search for the band edges over many further k-points): 6 s on 16 vCPUs (AMD EPYC)."]}}